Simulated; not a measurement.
{"formula": "Nb12MnAl3", "space_group": "Pmmm", "property": "magnetocrystalline anisotropy and orbital moments", "method": {"name": "r²SCAN with spin–orbit coupling, in the projected form, by second variation, summed by tetrahedra", "program": "dft", "known_error": "On 20 ferromagnetic metals in our tests, given their measured structures and orders, it had the measured easy direction for 16 and the anisotropy constant within a factor of two for 10, but another order can reverse its sign. r²SCAN has no unique form for spins that can tilt. On 60 random magnets with small cells, in the DFT code but with smearing, older PAW data and coarser k-meshes, the spin–orbit part in its multicollinear form, which we trust less, differed from the projected form's by a median of 21%, and had the other sign for 6. In the projected form, second variation came within 10% of self-consistent runs for 56 of the 58 of those that had both."}, "notes": ["The anisotropy is for 0 K, and includes the dipolar energy. We haven't tested the orbital moments against measurements.", "An element's sites are numbered as they come in the structure.", "The remaining notes are on the crystal's structure and ground state.", "r²SCAN can give a metal moments that are too large, or that the real one lacks, and can choose the wrong order."], "structure": {"cell": {"a": 5.166, "b": 5.173, "c": 10.369}, "sites": [["Nb", "2i", 0.2531, 0, 0], ["Nb", "2j", 0.2492, 0, 0.5], ["Nb", "2r", 0, 0.5, 0.1208], ["Nb", "2r", 0, 0.5, 0.3719], ["Nb", "4v", 0.5, 0.2542, 0.2482], ["Mn", "1f", 0.5, 0.5, 0], ["Al", "1h", 0.5, 0.5, 0.5], ["Al", "2q", 0, 0, 0.2512]], "relaxed_in": "r²SCAN", "starting_structure": "a calculated one from the Alexandria database"}, "values": {"anisotropy_constant_MJ_per_m3": 0.029, "anisotropy_energy_meV_per_magnetic_atom": 0.05, "easy_axis": "b", "hard_axis": "a", "direction_is_clear_of_the_k_point_error": false, "orbital_moments_μB": {"spins along b": {"Nb1": -0.013, "Nb2": -0.006, "Nb3": -0.009, "Nb4": -0.008, "Nb5": -0.006}, "spins along c": {"Nb1": -0.013, "Nb2": -0.006, "Nb3": -0.011, "Nb4": -0.004, "Nb5": -0.01}}}, "ground_state": {"method": "r²SCAN", "program": "dft", "energy_above_hull_meV_per_atom": 15, "magnetic_order": "ferrimagnetic"}, "notes_on_the_results": {"notes": ["Spin–orbit coupling is added to the collinear state by second variation. In r²SCAN the spin moments within atomic spheres are Nb1 0.26, Nb2 0.03, Nb3 0.20, Nb4 0.10, Nb5 0.15, Mn −3.13 μB.", "The easiest direction comes out as b. Spins along c cost 0.050 meV per magnetic atom more, and along a, the hardest, 0.212. The barrier between the first two is K = 0.0291 MJ/m³, to within about 0.0177 from the k-points and how they are summed. K is too near its error, so which direction is easier isn't settled.", "In meV per magnetic atom, the energy along c less that along b is made of +0.055 from spin–orbit coupling in second variation with smearing, −0.002 from removing the smearing and −0.003 from the dipolar fields between the atoms (without a sample's shape). Half the change in each element's spin–orbit energy is Nb +0.068, Mn −0.012, Al +0.002. That splits what two elements cause together equally between them, and would add up to the first part if second order were exact.", "Orbital moments are means over a site's atoms, projected on orthogonalised (Löwdin) atomic orbitals, in second variation, and positive where parallel to the atom's spin.", "The dipolar part is summed over the spin density of the run without spin–orbit coupling. It leaves out each atom's field on itself, taking an atom to be all the points that lie nearest to it.", "In its projected form, r²SCAN sees the spin density only along the direction that is being tested, so a tilt of the spins away from that direction has no exchange field.", "The finest k-mesh has 1,152 points. The directions' energies are summed on it by tetrahedra, which have no smearing but converge more slowly with the k-mesh. The density, the spin and orbital moments and the elements' shares have a Gaussian smearing of 0.1 eV. The PAW data and the cutoff, of 528 eV, are the defaults of the DFT code."]}, "run_times": {"this_property": ["r²SCAN single point (16 atoms, 144 k-points, spin-polarised): 32 s on 8 vCPUs (Intel Xeon).", "NumPy and SciPy, dipolar sum over the spin density: 7 s on 8 vCPUs (Intel Xeon).", "r²SCAN single point with force-theorem magnetic anisotropy, continued from the converged state (16 atoms, 144 k-points, 1,152-point k-mesh for the non-self-consistent bands, spin-polarised): 5.1 min on 8 vCPUs (Intel Xeon).", "Together these used 46 vCPU-minutes."]}}